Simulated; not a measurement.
{"formula": "AgIn3As2Te2", "space_group": "P-4m2", "property": "phonon-limited electrical resistivity", "method": {"name": "An attempt at harmonic phonons and their coupling to the electrons by linear response in r²SCAN, without spin–orbit coupling", "program": "dft", "known_error": "In our tests, several metals that have been made had an imaginary phonon in PBEsol, and of the 48 that didn't, three had one in r²SCAN."}, "notes": ["The second relaxation and the linear response have no dispersion forces.", "The remaining notes are on the crystal's structure and ground state.", "r²SCAN+rVV10 puts Cu's and Ag's filled d levels too high, so such a compound's gap is typically 0.6 to 1.1 eV too narrow, and can close."], "values": {"resistivity_300K_microohm_cm": null}, "structure": {"cell": {"a": 4.389, "c": 12.742}, "sites": [["Ag", "1a", 0, 0, 0], ["In", "1d", 0, 0, 0.5], ["In", "2f", 0.5, 0.5, 0.2669], ["As", "2g", 0, 0.5, 0.3833], ["Te", "2g", 0, 0.5, 0.8693]], "relaxed_in": "r²SCAN+rVV10", "starting_structure": "a calculated one, made by putting other elements into a structure from the Materials Project or the Crystallography Open Database and relaxing it with the learned potential PET-OMat"}, "ground_state": {"method": "r²SCAN+rVV10", "program": "dft", "energy_above_hull_meV_per_atom": 10, "magnetic_order": "none"}, "notes_on_the_results": {"notes": ["No value is given. Its phonons are real at the calculated wavevectors but come out imaginary between them, as they do in a crystal that is nearly unstable, or on a mesh that is too coarse. One such is 0.1i meV, at q = (0.04, 0.04, 0) in the reciprocal axes of the cell that is given, which may be a real instability or the interpolation's fault. There were 2 runs, in which the phonons' mesh, the k-points and the Fermi surface's mesh stood for supercells of the following widths. At 13, 38 and 103 Å, some phonons came out imaginary between the calculated wavevectors. At 18, 35 and 106 Å, the run couldn't be completed. For the linear response, the crystal was first relaxed again in r²SCAN, where its volume is 1.6% larger."]}, "run_times": {"this_property": ["r²SCAN single point, 2 runs (8 atoms): 8 s (36 k-points) and 38 s (384 k-points) on 4 vCPUs.", "r²SCAN relaxation (8 atoms, 144 k-points, 6 steps): 24 s on 4 vCPUs (AMD EPYC).", "r²SCAN DFPT electron–phonon coupling with its ground state, Boltzmann resistivity and Eliashberg equations, stopped early after an imaginary phonon (8 atoms, 243 k-points, 9-point q-mesh): 31 min on 60 vCPUs (AMD EPYC).", "r²SCAN DFPT electron–phonon coupling with its ground state, Boltzmann resistivity and Eliashberg equations, stopped by an error (8 atoms, 128 k-points, 16-point q-mesh): 44 min on 60 vCPUs (AMD EPYC).", "Together these used 75 vCPU-hours."]}}